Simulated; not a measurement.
{"formula": "K2TbScTe4", "space_group": "P2/m", "property": "relaxed structure and formation energy", "method": {"name": "r²SCAN+rVV10", "program": "our DFT code"}, "notes": ["A learned potential took the relaxation's first steps, and DFT finished it. No distortion of lower symmetry was looked for, except any that an order of spins or orbitals brings, so the crystal may be unstable against one.", "The values with spin–orbit coupling rest on a further run, with no atom moved. All the others leave it out. In our tests on six compounds, our DFT code and VASP differed by 0.01 eV per atom on average in the coupling's effect on the formation energy.", "The hull is built from a list of measured and predicted phases of these elements, in the same method. Most of those were relaxed by a learned potential and then loosely by DFT, which in a few left the potential's cell as it was.", "A label such as K1 counts that element's sites, in the structure's order.", "The formation energy is relative to bcc K, hcp Tb (taken without spin, though weak 5d moments would lower that metal by about 20 meV per atom in r²SCAN with 4f frozen), hcp Sc (ferromagnetic in r²SCAN+rVV10, unlike the real metal; the moments lower that metal by about 40 meV per Sc atom) and trigonal Te.", "Our list of phases has no other structure of this formula, so none was compared.", "Tb is calculated as trivalent, with its 4f electrons held in the core, so their moment and levels are left out. Its PAW file is pslibrary's, regenerated with an added f projector that was set by agreement with VASP.", "Holding 4f in the core leaves false steps in formation energy from one lanthanide to the next. The energy above the hull mostly cancels these steps. A frozen 4f shell overstates the lanthanides' contraction. In our r²SCAN tests against measured cells, insulators' volumes were typically 2% too large with Pr or Nd and 1 to 2% too small with Dy to Tm, against 0.5% too large with Y, La or Lu.", "The gap in r²SCAN+rVV10 is typically 20 to 30% too narrow, by our tests.", "With spin–orbit coupling a gap in r²SCAN+rVV10 is usually too narrow, so it needn't be nearer the real one than the gap without.", "Its values with spin–orbit coupling are our DFT code's without it, plus the changes that VASP finds in r²SCAN, since our DFT code can't add it with our PAW files that hold 4f electrons in the core."], "structure": {"cell": {"a": 7.583, "b": 4.378, "c": 8.47, "beta": 107.34}, "sites": [["K", "1a", 0, 0, 0], ["K", "1e", 0.5, 0.5, 0], ["Tb", "1f", 0, 0.5, 0.5], ["Sc", "1g", 0.5, 0, 0.5], ["Te", "2m", 0.2469, 0, 0.7093], ["Te", "2n", 0.2759, 0.5, 0.2967]], "relaxed_in": "r²SCAN+rVV10", "before_relaxation": {"source": "a calculated one from the Alexandria database", "space_group": "P2/m", "cell": {"a": 7.648, "b": 4.414, "c": 8.603, "beta": 107.23}, "sites": [["K", "1a", 0, 0, 0], ["K", "1e", 0.5, 0.5, 0], ["Tb", "1f", 0, 0.5, 0.5], ["Sc", "1g", 0.5, 0, 0.5], ["Te", "2m", 0.2465, 0, 0.7066], ["Te", "2n", 0.2773, 0.5, 0.2995]]}}, "values": {"formation_energy_eV_per_atom": -1.565, "energy_above_hull_meV_per_atom": 9, "band_gap_eV": 1.24, "gap_is_direct": true, "least_direct_gap_eV": 1.24, "density_g_per_cm3": 4.9, "volume_Å3_per_atom": 33.55, "magnetic_order_without_4f_moments": "none", "formation_energy_with_spin_orbit_eV_per_atom": -1.552, "band_gap_with_spin_orbit_eV": 0.95, "least_direct_gap_with_spin_orbit_eV": 0.95, "dimensions_of_bonding": 3, "is_polar": false, "nearest_neighbours_Å": {"Sc–Te": 2.98, "Tb–Te": 3.08, "K–Te": 3.42}, "neighbours": {"K1": "6 Te at 3.51 Å [KTe₆ octahedron, angles 77 to 103°]", "K2": "6 Te (4 at 3.42 and 2 at 3.43 Å) [KTe₆ octahedron, angles 77 to 103°]", "Tb": "6 Te at 3.08 Å [TbTe₆ octahedron, angles 86 to 94°]", "Sc": "6 Te at 2.98 Å [ScTe₆ octahedron, angles 86 to 94°]", "Te1": "1 Sc at 2.98 Å, 2 Tb at 3.08 Å and 3 K (2 at 3.42 and 1 at 3.51 Å)", "Te2": "2 Sc at 2.98 Å, 1 Tb at 3.08 Å and 3 K (1 at 3.43 and 2 at 3.51 Å)"}, "lowest_mixture_of_other_formulas": [{"formula": "KScTe2", "space_group": "R-3m", "share_of_atoms": 0.5, "formation_energy_eV_per_atom": -1.485, "structure_is_by_analogy": true}, {"formula": "KTbTe2", "space_group": "R-3m", "share_of_atoms": 0.5, "formation_energy_eV_per_atom": -1.663, "structure_is_by_analogy": true}], "energy_above_that_mixture_meV_per_atom": 9}, "notes_on_the_results": {"notes": ["Through its 6 Te, Tb shares edges with 2 Tb and 4 Sc. Through its 6 Te, Sc shares edges with 4 Tb and 2 Sc. That count leaves out K.", "No moments survive from a start with parallel spins.", "The band gap is direct, at Γ. The conduction bands are as low at the zone-boundary point k = (0.5, 0.5, −0.5), to within 0.01 eV. Here k is in the reciprocal axes of the conventional cell.", "In VASP's r²SCAN, the gap with spin–orbit coupling is 0.97 eV, against 1.27 eV without it. Its band edges weren't searched for again with spin–orbit coupling, so its gap with that may be too wide."], "on_the_method": {"known_error": "On compounds with a large volume per atom in our tests, it missed measured formation enthalpies by 0.06 eV per atom and volumes by 1.7% on average. Its competing phases and elements may have used any of our builds. Put on one zero, their energies agreed within 0.13 meV per atom in nine of ten, but about one magnetic run in fifty ended in another state."}}, "run_times": {"relaxation_and_ground_state": ["The learned potential PET-OMat, first guess at the structure, which DFT may not use (8 atoms): 6 s on 4 vCPUs (AMD EPYC).", "Our DFT code, r²SCAN+rVV10 single point, 2 runs (8 atoms): 28 s (36 k-points, spin-polarised) and 30 s (140 k-points) on 4 vCPUs (Intel Xeon).", "Our DFT code, r²SCAN+rVV10 relaxation (8 atoms, 36 k-points, 5 steps): 24 s on 4 vCPUs (Intel Xeon).", "Our DFT code, r²SCAN+rVV10 single point with band energies (8 atoms, 36 k-points, bands at 96 k-points): 12 s on 16 vCPUs (Intel Xeon).", "Our DFT code, r²SCAN+rVV10 single point with band energies (8 atoms, 36 k-points, bands at 21 k-points): 21 s on 4 vCPUs (Intel Xeon)."]}}